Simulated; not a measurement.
{"series": "dissociative adsorption, as the cover of the other sites changes (reaction: SiH₂Cl₂(g) → SiHCl₂* + H*; crystal: Si; face: (001)-2×1; at the two atoms of one dimer (bare Si and bare Ge))", "what_changes": "the cover of the other sites", "about": "These values are gathered from the members' own records, and the series may have further members that aren't given here. A pair of members is compared in the methods that have both. The methods disagree on it if two put it in opposite orders, each by more than any stated margin, and it's otherwise too close to tell if one is within that margin. Signs are counted likewise. A percentage is null where the mean size is within the margin. Agreement between methods doesn't show that they're right.", "quantities": [{"quantity": "the barrier from the lowest earlier minimum on the surface to the saddle, in eV", "methods_and_checks": ["Plane-wave PAW DFT on slabs in the DFT code, with no zero-point terms. A learned potential proposed the structures, r²SCAN+rVV10 converged them, and any other method is a single point on those. This sort of step missed our check against measurements. Against 3 measured activation energies of hydrides' and HCl's sticking on Si(001) and Ge(001), with zero-point terms added and the lowest of our mechanisms for each, r²SCAN+rVV10 was off by 0.33 eV on average (98% of their mean size), and too low in each. On the same structures the error was 0.26 eV (77%) in HSE06-D3(BJ), 0.21 eV (62%) in rev-vdW-DF2, 0.19 eV (57%) in RPBE. An apparent activation energy of sticking is only a rough measure of the saddle's energy from the gas. RPBE has no dispersion term, so can put a state that dispersion binds, as it does a large adsorbed molecule, far too high. The methods' agreement is therefore also counted without it."], "members": [{"member": "H", "r²SCAN+rVV10": 0.18, "HSE06-D3(BJ)": 0.2, "rev-vdW-DF2": 0.26, "RPBE": 0.32, "ωB97M-V": 0.29}, {"member": "none", "note": "Its own record lists a doubt.", "r²SCAN+rVV10": 0.34, "HSE06-D3(BJ)": 0.42, "rev-vdW-DF2": 0.47, "RPBE": 0.37}], "agreement": {"margin": 0.03, "all methods but RPBE": {"on_each_member's_sign": {"agree": 2, "disagree": 0}, "on_each_pair's_order": {"agree": 1, "disagree": 0}}, "all methods": {"on_each_member's_sign": {"agree": 2, "disagree": 0}, "on_each_pair's_order": {"agree": 1, "disagree": 0}}, "HSE06-D3(BJ) against r²SCAN+rVV10": {"on_each_member's_sign": {"agree": 2, "disagree": 0}, "on_each_pair's_order": {"agree": 1, "disagree": 0}, "mean_difference": 0.05, "mean_absolute_difference_as_percent_of_the_mean_size": 19.2, "mean_absolute_difference_in_changes_between_members_as_percent_of_their_mean_size": 37.5}, "rev-vdW-DF2 against r²SCAN+rVV10": {"on_each_member's_sign": {"agree": 2, "disagree": 0}, "on_each_pair's_order": {"agree": 1, "disagree": 0}, "mean_difference": 0.105, "mean_absolute_difference_as_percent_of_the_mean_size": 40.4, "mean_absolute_difference_in_changes_between_members_as_percent_of_their_mean_size": 31.2}, "RPBE against r²SCAN+rVV10": {"on_each_member's_sign": {"agree": 2, "disagree": 0}, "on_each_pair's_order": {"agree": 1, "disagree": 0}, "mean_difference": 0.085, "mean_absolute_difference_as_percent_of_the_mean_size": 32.7, "mean_absolute_difference_in_changes_between_members_as_percent_of_their_mean_size": 68.8}}}, {"quantity": "the largest rise on the whole way from the reactants to the products, any desorption included, in eV", "methods_and_checks": ["Plane-wave PAW DFT on slabs in the DFT code, with no zero-point terms. A learned potential proposed the structures, r²SCAN+rVV10 converged them, and any other method is a single point on those. This sort of step missed our check against measurements. Against 3 measured activation energies of hydrides' and HCl's sticking on Si(001) and Ge(001), with zero-point terms added and the lowest of our mechanisms for each, r²SCAN+rVV10 was off by 0.33 eV on average (98% of their mean size), and too low in each. On the same structures the error was 0.26 eV (77%) in HSE06-D3(BJ), 0.21 eV (62%) in rev-vdW-DF2, 0.19 eV (57%) in RPBE. An apparent activation energy of sticking is only a rough measure of the saddle's energy from the gas. RPBE has no dispersion term, so can put a state that dispersion binds, as it does a large adsorbed molecule, far too high. The methods' agreement is therefore also counted without it."], "members": [{"member": "H", "r²SCAN+rVV10": 0.18, "HSE06-D3(BJ)": 0.2, "rev-vdW-DF2": 0.26, "RPBE": 0.47, "ωB97M-V": 0.29}, {"member": "none", "note": "Its own record lists a doubt.", "r²SCAN+rVV10": 0.34, "HSE06-D3(BJ)": 0.42, "rev-vdW-DF2": 0.47, "RPBE": 0.52}], "agreement": {"margin": 0.03, "all methods but RPBE": {"on_each_member's_sign": {"agree": 2, "disagree": 0}, "on_each_pair's_order": {"agree": 1, "disagree": 0}}, "all methods": {"on_each_member's_sign": {"agree": 2, "disagree": 0}, "on_each_pair's_order": {"agree": 1, "disagree": 0}}, "HSE06-D3(BJ) against r²SCAN+rVV10": {"on_each_member's_sign": {"agree": 2, "disagree": 0}, "on_each_pair's_order": {"agree": 1, "disagree": 0}, "mean_difference": 0.05, "mean_absolute_difference_as_percent_of_the_mean_size": 19.2, "mean_absolute_difference_in_changes_between_members_as_percent_of_their_mean_size": 37.5}, "rev-vdW-DF2 against r²SCAN+rVV10": {"on_each_member's_sign": {"agree": 2, "disagree": 0}, "on_each_pair's_order": {"agree": 1, "disagree": 0}, "mean_difference": 0.105, "mean_absolute_difference_as_percent_of_the_mean_size": 40.4, "mean_absolute_difference_in_changes_between_members_as_percent_of_their_mean_size": 31.2}, "RPBE against r²SCAN+rVV10": {"on_each_member's_sign": {"agree": 2, "disagree": 0}, "on_each_pair's_order": {"agree": 1, "disagree": 0}, "mean_difference": 0.235, "mean_absolute_difference_as_percent_of_the_mean_size": 90.4, "mean_absolute_difference_in_changes_between_members_as_percent_of_their_mean_size": 68.7}}}, {"quantity": "the saddle's energy from the gas, in eV", "methods_and_checks": ["Plane-wave PAW DFT on slabs in the DFT code, with no zero-point terms. A learned potential proposed the structures, r²SCAN+rVV10 converged them, and any other method is a single point on those. This sort of step missed our check against measurements. Against 3 measured activation energies of hydrides' and HCl's sticking on Si(001) and Ge(001), with zero-point terms added and the lowest of our mechanisms for each, r²SCAN+rVV10 was off by 0.33 eV on average (98% of their mean size), and too low in each. On the same structures the error was 0.26 eV (77%) in HSE06-D3(BJ), 0.21 eV (62%) in rev-vdW-DF2, 0.19 eV (57%) in RPBE. An apparent activation energy of sticking is only a rough measure of the saddle's energy from the gas. RPBE has no dispersion term, so can put a state that dispersion binds, as it does a large adsorbed molecule, far too high. The methods' agreement is therefore also counted without it."], "members": [{"member": "H", "r²SCAN+rVV10": -0.21, "HSE06-D3(BJ)": -0.33, "rev-vdW-DF2": -0.1, "RPBE": 0.47, "ωB97M-V": -0.15}, {"member": "none", "note": "Its own record lists a doubt.", "r²SCAN+rVV10": -0.17, "HSE06-D3(BJ)": -0.23, "rev-vdW-DF2": -0.03, "RPBE": 0.52}], "agreement": {"margin": 0.03, "all methods but RPBE": {"on_each_member's_sign": {"agree": 1, "disagree": 0, "too_close_to_tell": 1}, "on_each_pair's_order": {"agree": 1, "disagree": 0}}, "all methods": {"on_each_member's_sign": {"agree": 0, "disagree": 2}, "on_each_pair's_order": {"agree": 1, "disagree": 0}}, "HSE06-D3(BJ) against r²SCAN+rVV10": {"on_each_member's_sign": {"agree": 2, "disagree": 0}, "on_each_pair's_order": {"agree": 1, "disagree": 0}, "mean_difference": -0.09, "mean_absolute_difference_as_percent_of_the_mean_size": 47.4, "mean_absolute_difference_in_changes_between_members_as_percent_of_their_mean_size": 150.0}, "rev-vdW-DF2 against r²SCAN+rVV10": {"on_each_member's_sign": {"agree": 1, "disagree": 0, "too_close_to_tell": 1}, "on_each_pair's_order": {"agree": 1, "disagree": 0}, "mean_difference": 0.125, "mean_absolute_difference_as_percent_of_the_mean_size": 65.8, "mean_absolute_difference_in_changes_between_members_as_percent_of_their_mean_size": 75.0}, "RPBE against r²SCAN+rVV10": {"on_each_member's_sign": {"agree": 0, "disagree": 2}, "on_each_pair's_order": {"agree": 1, "disagree": 0}, "mean_difference": 0.685, "mean_absolute_difference_as_percent_of_the_mean_size": 360.5, "mean_absolute_difference_in_changes_between_members_as_percent_of_their_mean_size": 25.0}}}, {"quantity": "the adsorption energy, in eV", "methods_and_checks": ["Plane-wave PAW DFT on slabs in the DFT code, with no zero-point terms. A learned potential proposed the structures, r²SCAN+rVV10 converged them, and any other method is a single point on those. This sort of step missed our check against measurements. Against 3 measured activation energies of hydrides' and HCl's sticking on Si(001) and Ge(001), with zero-point terms added and the lowest of our mechanisms for each, r²SCAN+rVV10 was off by 0.33 eV on average (98% of their mean size), and too low in each. On the same structures the error was 0.26 eV (77%) in HSE06-D3(BJ), 0.21 eV (62%) in rev-vdW-DF2, 0.19 eV (57%) in RPBE. An apparent activation energy of sticking is only a rough measure of the saddle's energy from the gas. RPBE has no dispersion term, so can put a state that dispersion binds, as it does a large adsorbed molecule, far too high. The methods' agreement is therefore also counted without it."], "members": [{"member": "H", "r²SCAN+rVV10": -0.39, "HSE06-D3(BJ)": -0.52, "rev-vdW-DF2": -0.36, "RPBE": 0.15, "ωB97M-V": -0.44}, {"member": "none", "note": "Its own record lists a doubt.", "r²SCAN+rVV10": -0.51, "HSE06-D3(BJ)": -0.66, "rev-vdW-DF2": -0.5, "RPBE": 0.14}], "agreement": {"margin": 0.03, "all methods but RPBE": {"on_each_member's_sign": {"agree": 2, "disagree": 0}, "on_each_pair's_order": {"agree": 1, "disagree": 0}}, "all methods": {"on_each_member's_sign": {"agree": 0, "disagree": 2}, "on_each_pair's_order": {"agree": 0, "disagree": 0, "too_close_to_tell": 1}}, "HSE06-D3(BJ) against r²SCAN+rVV10": {"on_each_member's_sign": {"agree": 2, "disagree": 0}, "on_each_pair's_order": {"agree": 1, "disagree": 0}, "mean_difference": -0.14, "mean_absolute_difference_as_percent_of_the_mean_size": 31.1, "mean_absolute_difference_in_changes_between_members_as_percent_of_their_mean_size": 16.7}, "rev-vdW-DF2 against r²SCAN+rVV10": {"on_each_member's_sign": {"agree": 2, "disagree": 0}, "on_each_pair's_order": {"agree": 1, "disagree": 0}, "mean_difference": 0.02, "mean_absolute_difference_as_percent_of_the_mean_size": 4.4, "mean_absolute_difference_in_changes_between_members_as_percent_of_their_mean_size": 16.7}, "RPBE against r²SCAN+rVV10": {"on_each_member's_sign": {"agree": 0, "disagree": 2}, "on_each_pair's_order": {"agree": 0, "disagree": 0, "too_close_to_tell": 1}, "mean_difference": 0.595, "mean_absolute_difference_as_percent_of_the_mean_size": 132.2, "mean_absolute_difference_in_changes_between_members_as_percent_of_their_mean_size": 91.7}}}, {"quantity": "the reaction energy, in eV", "methods_and_checks": ["Plane-wave PAW DFT on slabs in the DFT code, with no zero-point terms. A learned potential proposed the structures, r²SCAN+rVV10 converged them, and any other method is a single point on those. This sort of step missed our check against measurements. Against 3 measured activation energies of hydrides' and HCl's sticking on Si(001) and Ge(001), with zero-point terms added and the lowest of our mechanisms for each, r²SCAN+rVV10 was off by 0.33 eV on average (98% of their mean size), and too low in each. On the same structures the error was 0.26 eV (77%) in HSE06-D3(BJ), 0.21 eV (62%) in rev-vdW-DF2, 0.19 eV (57%) in RPBE. An apparent activation energy of sticking is only a rough measure of the saddle's energy from the gas. RPBE has no dispersion term, so can put a state that dispersion binds, as it does a large adsorbed molecule, far too high. The methods' agreement is therefore also counted without it."], "members": [{"member": "H", "r²SCAN+rVV10": -2.23, "HSE06-D3(BJ)": -2.36, "rev-vdW-DF2": -1.96, "RPBE": -1.37, "ωB97M-V": -2.36}, {"member": "none", "note": "Its own record lists a doubt. In RPBE another of its products lies lower.", "r²SCAN+rVV10": -2.16, "HSE06-D3(BJ)": -2.29, "rev-vdW-DF2": -1.89, "RPBE": -1.2}], "agreement": {"margin": 0.03, "all methods but RPBE": {"on_each_member's_sign": {"agree": 2, "disagree": 0}, "on_each_pair's_order": {"agree": 1, "disagree": 0}}, "all methods": {"on_each_member's_sign": {"agree": 2, "disagree": 0}, "on_each_pair's_order": {"agree": 1, "disagree": 0}}, "HSE06-D3(BJ) against r²SCAN+rVV10": {"on_each_member's_sign": {"agree": 2, "disagree": 0}, "on_each_pair's_order": {"agree": 1, "disagree": 0}, "mean_difference": -0.13, "mean_absolute_difference_as_percent_of_the_mean_size": 5.9, "mean_absolute_difference_in_changes_between_members_as_percent_of_their_mean_size": 0.0}, "rev-vdW-DF2 against r²SCAN+rVV10": {"on_each_member's_sign": {"agree": 2, "disagree": 0}, "on_each_pair's_order": {"agree": 1, "disagree": 0}, "mean_difference": 0.27, "mean_absolute_difference_as_percent_of_the_mean_size": 12.3, "mean_absolute_difference_in_changes_between_members_as_percent_of_their_mean_size": 0.0}, "RPBE against r²SCAN+rVV10": {"on_each_member's_sign": {"agree": 2, "disagree": 0}, "on_each_pair's_order": {"agree": 1, "disagree": 0}, "mean_difference": 0.91, "mean_absolute_difference_as_percent_of_the_mean_size": 41.5, "mean_absolute_difference_in_changes_between_members_as_percent_of_their_mean_size": 142.9}}}]}